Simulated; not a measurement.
{"formula": "NbO(PO4)", "space_group": "P4/n", "property": "Bader charges", "method": {"name": "r²SCAN, with Bader's analysis of the density", "program": "our DFT code", "known_error": "In our tests on over 100 crystals, our DFT code's and VASP's mean charges of an element differed by 0.01 e in the median, and by about 0.3 e at most, in perchlorates, where our DFT code's match a calculation with all the electrons."}, "notes": ["Sites are numbered by element in the order of the structure's list, and are given only where an element's atoms differ by 0.05 e or more.", "A Bader charge is not an oxidation state: in a salt it's usually smaller, and in an alloy it also counts how the atoms share the space.", "Our own script averages the atoms' charges, and gives any maximum of the density on a bond between two like atoms of a non-metal or metalloid to those atoms.", "The remaining notes are on the crystal's structure and ground state.", "In a wide-gap oxide of Ti, V, Nb, Ta, Mo or W, the gap in r²SCAN is typically 0 to 15% below the measured edge of absorption, by our tests."], "values": {"mean_charges_e": {"Nb": 2.94, "P": 3.93, "O": -1.37}, "charges_of_unlike_sites_e": {"O1": -1.05, "O2": -1.45}, "mean_basin_volumes_Å3": {"Nb": 9.3, "P": 2.6, "O": 14.5}}, "structure": {"origin_choice": 2, "cell": {"a": 6.419, "c": 4.103}, "sites": [["Nb", "2c", 0.25, 0.25, 0.2813], ["P", "2a", 0.25, 0.75, 0], ["O", "2c", 0.25, 0.25, 0.7097], ["O", "8g", 0.0561, 0.73, 0.786]], "relaxed_in": "r²SCAN", "starting_structure": "a measured one from the Crystallography Open Database"}, "ground_state": {"method": "r²SCAN", "program": "our DFT code", "energy_above_hull_meV_per_atom": 0, "magnetic_order": "none"}, "run_times": {"this_property": ["Our DFT code, r²SCAN single point with Bader charges (14 atoms, 216 k-points): 21 s on 4 vCPUs (Intel Xeon)."]}}